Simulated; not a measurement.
{"formula": "Cs2RbPaSe4", "space_group": "P2/m", "property": "band gap under pressure", "method": {"name": "r²SCAN+rVV10, from cells of slightly less and more volume with the shape and atoms relaxed, at 0 K", "program": "dft", "known_error": "In our tests of r²SCAN on nine mostly stiff crystals without moments, the gap's dE/d ln V was on average 1.0 eV from the measured one and its dE/dP 7 meV per GPa, though a soft crystal's error per GPa can be many times that."}, "notes": ["The slopes leave out spin–orbit coupling, which can change them.", "The remaining notes are on the crystal's structure and ground state.", "Few compounds of Pa have been made, so a missing competing phase is likelier than usual.", "The gap in r²SCAN+rVV10 is typically 20 to 30% too narrow, by our tests.", "With spin–orbit coupling a gap in r²SCAN+rVV10 is usually too narrow, so it needn't be nearer the real one than the gap without."], "caution": "Some of these results are doubtful; see the notes after them.", "values": {"gap_slope_with_pressure_meV_per_GPa": 22.2, "gap_slope_with_log_volume_eV": -0.58, "least_direct_gap_slope_with_log_volume_eV": -0.43, "hydrostatic_bulk_modulus_GPa": 26.1}, "structure": {"cell": {"a": 8.201, "b": 4.399, "c": 8.574, "beta": 107.31}, "sites": [["Cs", "1a", 0, 0, 0], ["Cs", "1e", 0.5, 0.5, 0], ["Rb", "1f", 0, 0.5, 0.5], ["Pa", "1g", 0.5, 0, 0.5], ["Se", "2m", 0.295, 0, 0.6919], ["Se", "2n", 0.3081, 0.5, 0.3141]], "relaxed_in": "r²SCAN+rVV10", "starting_structure": "a calculated one from the Alexandria database"}, "ground_state": {"method": "r²SCAN+rVV10", "program": "dft", "energy_above_hull_meV_per_atom": 0, "band_gap_eV": 1.36, "band_gap_with_spin_orbit_eV": 1.09, "magnetic_order": "none"}, "notes_on_the_results": {"notes": ["With 2% less and more volume (steps of 0.02 in ln V), and the shape and atoms relaxed, the pressure changes by +0.55 and −0.49 GPa, which is a bulk modulus of 26.1 GPa. Each 1% of volume changes a by 0.44%, b by 0.30% and c by 0.33%, and the angles too.", "The r²SCAN+rVV10 gap changes by +11 meV when squeezed and by −13 meV when stretched, so dE/d ln V is −0.58 eV and dE/dP is 22.2 meV per GPa.", "The least direct gap changes by +8 meV when squeezed and by −9 meV when stretched, so its dE/d ln V is −0.43 eV and its dE/dP is 16.5 meV per GPa.", "A slope of under 1 eV in the volume is within the method's error, so even its sign is unsure."]}, "run_times": {"this_property": ["r²SCAN+rVV10 relaxation in a fixed cell, 7 runs (8 atoms, 140 k-points): from 11 s to 32 s (both of those: 4 steps) on 16 vCPUs, summing to 2.4 min.", "r²SCAN+rVV10 single point with band energies, 2 runs (8 atoms, 32 k-points, bands at 63 k-points): 9 s each on 16 vCPUs (Intel Xeon).", "r²SCAN+rVV10 single point with band energies (8 atoms, 32 k-points, bands at 50 k-points): 31 s on 4 vCPUs (Intel Xeon).", "Together these used 45 vCPU-minutes."]}}